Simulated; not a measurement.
{"formula": "MgBeSn2P4", "space_group": "I-4", "property": "surface energy and band edges", "of": {"face": "(0 0 1)", "terminations": ["half a plane of P, with MgSn at 1.53 Å beneath it as cut", "half a plane of P, with BeSn at 1.31 Å beneath it as cut"]}, "method": {"name": "r²SCAN on a slab", "program": "dft"}, "notes": ["The cut leaves half of one plane on each side, and a face that ends in a whole plane can have very different values.", "The cut breaks 6.3 Sn–P (2.51 to 2.54 Å), 3.2 Be–P (2.22 Å) and 3.2 Mg–P (2.51 Å) bonds per nm², for the two new faces together.", "The slab's two sides differ, so its energy and stress are their means, and any pair of numbers is in the order of the terminations.", "The slab is bare and stoichiometric. A learned potential (PET-OMat) chose its cut.", "The values leave out spin–orbit coupling.", "The remaining notes are on the crystal's structure and ground state.", "The gap in r²SCAN is typically 20 to 30% too narrow, by our tests."], "caution": "Some of these results are doubtful; see the notes after them.", "structure": {"cell": {"a": 5.613, "c": 11.34}, "sites": [["Mg", "2a", 0, 0, 0], ["Be", "2c", 0, 0.5, 0.25], ["Sn", "2b", 0, 0, 0.5], ["Sn", "2d", 0, 0.5, 0.75], ["P", "8g", 0.2251, 0.2739, 0.1346]], "relaxed_in": "r²SCAN", "starting_structure": "a calculated one from the Open Quantum Materials Database", "slab": {"atoms": 64, "thickness_A": 22.7, "surface_cell": {"a": 5.61, "b": 11.23, "gamma": 90.0}}}, "values": {"mean_surface_energy_J_per_m2": null, "ionisation_energy_eV": null, "electron_affinity_eV": null}, "ground_state": {"method": "r²SCAN", "program": "dft", "energy_above_hull_meV_per_atom": 30, "magnetic_order": "none"}, "notes_on_the_results": {"notes": ["As cut, the slab has an electric field inside, from a polar cut or from charge that passes between its sides, and it wasn't relaxed. Another termination of this face needn't have one. Such a field tilts a slab's levels, and makes its energy depend on its thickness. So its figures are unreliable, and none is given as a value."], "on_the_method": {"known_error": "None applies, since it gives no value."}}, "run_times": {"this_property": ["The learned potential PET-OMat, first guess at the structure, which DFT may not use (8 atoms): 7 s on 4 vCPUs (Intel Xeon).", "The learned potential PET-OMat, screening and relaxations of candidate slabs, 5 runs (at most 128 atoms): from 52 s (1 face) to 5.1 min (14 faces) on 16 vCPUs, summing to 9.7 min.", "r²SCAN single point, 23 runs: from 15 s (40 atoms, 9 k-points, cell with vacuum) to 3.1 min (64 atoms, 48 k-points, cell with vacuum) on 16 vCPUs (Intel Xeon), summing to 28 min.", "r²SCAN single point, 4 runs: from 13 s (8 atoms, 72 k-points) to 25 s (16 atoms, 40 k-points) on 4 vCPUs (Intel Xeon), summing to 76 s.", "r²SCAN single point, 4 runs: from 10 s (8 atoms, 63 k-points) to 71 s (8 atoms, 1,040 k-points) on 4 vCPUs, summing to 2.4 min.", "r²SCAN relaxation in a fixed cell (24 atoms, 9 k-points, cell with vacuum, 6 steps): 82 s on 4 vCPUs (Intel Xeon Platinum 8488C).", "r²SCAN relaxation in a fixed cell, 7 runs (cell with vacuum): from 39 s (40 atoms, 9 k-points, 7 steps) to 3.4 min (48 atoms, 24 k-points, 7 steps) on 16 vCPUs, summing to 13 min.", "r²SCAN single point with band energies (40 atoms, 9 k-points, bands at 20 k-points, cell with vacuum): 27 s on 16 vCPUs (Intel Xeon).", "r²SCAN single point with band energies, 2 runs (8 atoms, bands at 1 k-point): 9 s (75 k-points) and 9 s (4×4×4 k-mesh) on 4 vCPUs (Intel Xeon).", "HSE06 single point with band energies (8 atoms, 75 k-points, bands at 3 k-points): 16 s on 16 vCPUs (AMD EPYC).", "HSE06 single point, 3 runs (cell with vacuum): from 23 s (24 atoms, 4 k-points) to 2.8 min (48 atoms, 6 k-points) on 16 vCPUs (Intel Xeon), summing to 4.4 min.", "Together these used 15 vCPU-hours.", "These runs were for 7 cuts of its faces together."]}}